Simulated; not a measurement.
{"formula": "KBe2(BO3)F2", "space_group": "R32", "property": "second-order optical susceptibility", "method": {"name": "r²SCAN perturbation theory to third order, for the electrons at low frequency with the ions held", "program": "The DFT code, with our own scripts for the figures over directions", "known_error": "In our tests on 17 crystals with gaps over 1.5 eV in r²SCAN, a main entry was typically 15% from the one measured with infrared light and at worst 3 times it, in NaNO₂, and small entries were far rougher."}, "notes": ["The response has local fields but no excitons, and keeps r²SCAN's own gap, which is about 6.9 eV on its k-mesh, though a mesh can miss the band edges.", "d is half of χ⁽²⁾, in Voigt's notation with x along a and z along c. Symmetry, and Kleinman's at low frequency, gives the entries that aren't listed, and all change sign in the inverted crystal.", "A powder's d is Kurtz and Perry's root mean square over orientations, which ignores phase matching. The largest d is a size, without its sign.", "Miller's ratio is the powder's d over the cube of the mean linear susceptibility.", "The remaining notes are on the crystal's structure and ground state.", "The gap in r²SCAN is typically 20 to 30% too narrow, by our tests."], "structure": {"cell": {"a": 4.425, "c": 18.535}, "sites": [["K", "3a", 0, 0, 0], ["Be", "6c", 0, 0, 0.1976], ["B", "3b", 0, 0, 0.5], ["O", "9e", 0.6906, 0, 0.5], ["F", "6c", 0, 0, 0.2797]], "relaxed_in": "r²SCAN", "starting_structure": "a measured one from the Crystallography Open Database"}, "values": {"powder_d_pm_per_V": 0.37, "largest_d_with_pump_and_harmonic_polarised_alike_pm_per_V": 0.54, "light_polarised_for_that_d": "along a", "d_pm_per_V": {"d11": -0.54}, "refractive_indices_for_light_polarised": {"across c": 1.491, "along c": 1.411}, "miller_ratio_pm_per_V": 0.246}, "measured": ["Measured: refractive index 1.478 (single crystal, at 632.8 nm, in the basal plane).", "Measured: refractive index 1.406 (single crystal, at 589.3 nm, along c, oil immersion).", "Measured: refractive index 1.492 (at 400 nm, in the basal plane).", "Measured: refractive index 1.41 (at 400 nm, along c).", "Measured: refractive index 1.477 (single crystal, at 656.3 nm, in the basal plane).", "Measured: refractive index 1.401 (single crystal, at 589.3 nm, along c)."], "ground_state": {"method": "r²SCAN", "program": "dft", "energy_above_hull_meV_per_atom": 0, "magnetic_order": "none"}, "run_times": {"this_property": ["r²SCAN DFPT Raman tensors and χ⁽²⁾ with their ground state (9 atoms, 4×4×4 k-mesh, 5×5×5 k-mesh for the density and further k-points of its own for the field's response): 11 s on 16 vCPUs (AMD EPYC)."]}}